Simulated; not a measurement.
{"formula": "CrRhAl5", "space_group": "P4/mmm", "property": "Bader charges", "method": {"name": "r²SCAN, with Bader's analysis of the density", "program": "our DFT code", "known_error": "In our tests on over 100 crystals, our DFT code's and VASP's mean charges of an element differed by 0.01 e in the median, and by about 0.3 e at most, in perchlorates, where our DFT code's match a calculation with all the electrons."}, "notes": ["Sites are numbered by element in the order of the structure's list, and are given only where an element's atoms differ by 0.05 e or more.", "A Bader charge is not an oxidation state: in a salt it's usually smaller, and in an alloy it also counts how the atoms share the space.", "Our own script averages the atoms' charges, and gives any maximum of the density on a bond between two like atoms of a non-metal or metalloid to those atoms.", "Electrons between the atoms, as in an electride, count as an atom's unless the density has a maximum there.", "The remaining notes are on the crystal's structure and ground state.", "r²SCAN puts the magnetic metals Cr, Fe and Co too low in energy beside many of their compounds, so one that has been made can seem unstable, most of all where that element is among its competing phases.", "r²SCAN can give a metal moments that are too large, or that the real one lacks, and can choose the wrong order."], "values": {"mean_charges_e": {"Cr": 0.16, "Rh": -4.14, "Al": 0.8}, "charges_of_unlike_sites_e": {"Al1": -0.64, "Al2": 1.16}, "mean_basin_volumes_Å3": {"Cr": 14.5, "Rh": 33.8, "Al": 12.3}}, "structure": {"cell": {"a": 4.148, "c": 6.389}, "sites": [["Cr", "1a", 0, 0, 0], ["Rh", "1b", 0, 0, 0.5], ["Al", "1c", 0.5, 0.5, 0], ["Al", "4i", 0, 0.5, 0.2841]], "relaxed_in": "r²SCAN", "starting_structure": "a calculated one from the Alexandria database"}, "ground_state": {"method": "r²SCAN", "program": "our DFT code", "energy_above_hull_meV_per_atom": 66, "magnetic_order": "ferromagnetic"}, "run_times": {"this_property": ["Our DFT code, r²SCAN single point with Bader charges (7 atoms, 784 k-points, spin-polarised): 53 s on 4 vCPUs (Intel Xeon)."]}}